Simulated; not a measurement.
{"formula": "YVFe4", "space_group": "F-43m", "property": "magnetocrystalline anisotropy and orbital moments", "method": {"name": "r²SCAN with spin–orbit coupling, by second variation with a local stand-in for r²SCAN's exchange–correlation kernel in the spins' response", "program": "dft", "known_error": "We haven't tested its orbital moments against measurements."}, "notes": ["Orbital moments are means over a site's atoms, within atomic spheres, in second variation, and positive where parallel to the atom's spin.", "The finest k-mesh has 432 points, with 60 empty bands and a smearing of 0.1 eV.", "The remaining notes are on the crystal's structure and ground state.", "r²SCAN puts the magnetic metals Cr, Fe and Co too low in energy beside many of their compounds, so one that has been made can seem unstable, most of all where that element is among its competing phases.", "r²SCAN can give a metal moments that are too large, or that the real one lacks, and can choose the wrong order."], "structure": {"cell": {"a": 7.087}, "sites": [["Y", "4a", 0, 0, 0], ["V", "4c", 0.25, 0.25, 0.25], ["Fe", "16e", 0.6242, 0.6242, 0.6242]], "relaxed_in": "r²SCAN", "starting_structure": "a calculated one from the Alexandria database"}, "values": {"anisotropy_constant_MJ_per_m3": null, "spin_magnetisation_T": 0.8, "orbital_moments_μB": {"spins along a": {"Y": -0.004, "V": -0.045, "Fe": 0.042}}}, "ground_state": {"method": "r²SCAN", "program": "dft", "energy_above_hull_meV_per_atom": 115, "magnetic_order": "ferrimagnetic"}, "notes_on_the_results": {"notes": ["In the calculated order, spins are parallel out to 2.52 Å, and opposed in all of the Fe–V pairs at 2.94 Å. The real crystal's pattern can be another.", "Spin–orbit coupling is added to the collinear state by second variation. In r²SCAN the spin moments within atomic spheres are Y −0.34, V −2.70, Fe 2.61 μB.", "The crystal and its order are cubic, so to second order in the coupling no direction is favoured. The fourth-order constant that is left isn't calculated. In a metal it is usually some hundredths of a MJ/m³, but can be much more where an atom has a large orbital moment."]}, "run_times": {"this_property": ["r²SCAN single point with force-theorem magnetic anisotropy (6 atoms, 432 k-points, spin-polarised): 50 s on 4 vCPUs (Intel Xeon)."]}}